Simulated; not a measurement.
{"formula": "Mo2FeB2", "space_group": "Immm", "property": "optical response and colour of a metal", "method": {"name": "r²SCAN", "program": "dft", "known_error": "In our tests on 21 metals, its reflectance near 633 nm missed the measured one by 4 percentage points in the median, but by 19 to 28 in copper, TiN and AuAl₂, and in an earlier test by 38 in VN."}, "notes": ["The spectrum is that of independent particles, without local fields or spin–orbit coupling. The free electrons' damping isn't calculated, but taken as 0.1 eV. The transitions between bands are smeared by 0.1 eV, and their lifetimes, which would smooth peaks and dips, are left out.", "A reflectance is a flat surface's at normal incidence, and the colour is that of its mirror reflection in daylight. They and ε are means over polarisations. The film is free-standing and has that mean ε, and the sunlight is AM1.5G. The sphere is far smaller than the wavelength, and a value for a range is a mean over photon energy.", "These are the figures of the magnetic order that is given, and can change much with that order. The plasma energy and colour can be far off if the moments are false. Its magnetic order, with its orbitals, has less symmetry than the structure, and so adds to any difference between polarisations. Domains, or warmth, would average that part out.", "The lowest plasmon is taken as the first energy at which ε₁ rises through zero with an ε₂ under 2, or under 5 if that zero is sharp.", "The remaining notes are on the crystal's structure and ground state.", "r²SCAN puts the magnetic metals Cr, Fe and Co too low in energy beside many of their compounds, so one that has been made can seem unstable, most of all where that element is among its competing phases.", "A non-collinear magnetic order, of which none was calculated, may be lower.", "r²SCAN can give a metal moments that are too large, or that the real one lacks, and can choose the wrong order."], "caution": "The crystal's structure or ground state is in some doubt; see the notes after the results.", "structure": {"cell": {"a": 3.122, "b": 4.645, "c": 7.141}, "sites": [["Mo", "4i", 0, 0, 0.2968], ["Fe", "2b", 0, 0.5, 0.5], ["B", "4g", 0, 0.3042, 0]], "relaxed_in": "r²SCAN", "starting_structure": "a calculated one from the Open Quantum Materials Database"}, "values": {"unscreened_plasma_energy_of_free_electrons_eV": 3.34, "polarisation_of_plasmon_and_onset": "along b", "lowest_plasmon_eV": null, "interband_onset_eV": null, "reflectance_percent": {"450 nm": 51, "550 nm": 56, "633 nm": 59, "650 nm": 60}, "permittivity_at_633_nm": {"ε1": -0.78, "ε2": 27}, "interband_ε2": {"0.5 eV": 71, "0.75 eV": 53, "1 eV": 50, "1.25 eV": 40, "1.5 eV": 38, "2 eV": 26, "3 eV": 19, "5 eV": 13}, "plasmonic_quality_−ε1/ε2_at_633_nm": 0.03, "colour_CIELAB": {"L*": 80, "a*": 1, "b*": 5, "C*": 5}, "sunlight_absorbed_by_an_opaque_piece_percent": 40, "daylight_through_a_10_nm_film_percent": 19, "width_of_hyperbolic_range_eV": null, "absorption_of_a_small_sphere_in_water_um2_per_um3": {"400 to 700 nm": 12, "700 to 1350 nm": 3.4}, "mean_interband_ε2_from_800_to_2500_nm": 48}, "ground_state": {"method": "r²SCAN", "program": "dft", "energy_above_hull_meV_per_atom": 41, "magnetic_order": "antiferromagnetic"}, "notes_on_the_results": {"notes": ["The free electrons' plasma energy is 3.34 eV (3.1 along a, 3.5 along b and 3.4 along c). The plasmon is given for light polarised along b, where the crystal conducts best. That polarisation's ε₁ first rises through zero at 0.60 eV, but with an ε₂ of 84 that is too damped to count as a plasmon. That polarisation has no plasmon up to 24 eV.", "For light polarised along b, the ε₂ of the transitions between bands is already over 1 at 0.3 eV, the lowest energy that is looked at, so no onset is given.", "At 633 nm, by axis, ε is 6.8 + 27i along a, −7.6 + 26i along b and −1.5 + 27i along c. Depending on the polarisation, it reflects 55% along a, 64% along b and 59% along c, a contrast of 8 points by the unrounded values.", "The absorption of a small sphere of it in water has no strong, clear peak between 0.5 and 5 eV, but rises to 39 μm² per μm³ by 5 eV. The sphere's plasmon needs ε₁ near −3.5 and a small ε₂.", "From 0.83 eV to 2.86 eV, ε₁ is negative for one polarisation and positive for another, and that is the widest of several such stretches. But to count as hyperbolic it has to be larger in size than ε₂ in both, and no such range is 0.05 eV wide. Within that stretch it comes nearest at 1.28 eV, where ε is 15 + 35i along a, −15 + 45i along b and 13 + 40i along c.", "The order of its spins splits polarisations that the structure makes alike, so its contrast between polarisations and any hyperbolic range may owe something to that order, and aren't given as values.", "The remaining notes are on the crystal's structure and ground state.", "The crystal lies 41 meV per atom above another structure of this formula, one from the Materials Project in space group P4/mbm.", "In its magnetic order, a distortion strains the crystal by up to 0.2% and shifts atoms by up to 0.01 Å, which is averaged out in the structure that is given."]}, "run_times": {"this_property": ["r²SCAN single point with independent-particle optics (10 atoms, 1,024 k-points, 512-point k-mesh for the optics, 118 bands, k·p interpolation between the k-points, spin-polarised): 2.0 min on 16 vCPUs (Intel Xeon)."]}}